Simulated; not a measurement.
{"conductor": "Mo (bcc)", "boundary": "Σ9 (114)[1-10] symmetric tilt boundary", "disorientation_deg": 38.9, "guest": "Ta", "series": ["The resistance that guests add to the Σ9 (114)[1-10] symmetric tilt boundary of Mo (bcc)", "The resistance that Ta adds to conductors' grain boundaries"], "method": "Landauer transmission at zero bias between two semi-infinite perfect crystals, from plane-wave PAW DFT in our DFT code, in r²SCAN, PBEsol and LAK (the meta-GGA of Lebeda, Aschebrock and Kümmel), all on one structure. The junction's potential comes from a slab of 66 atoms, with about 15 Å or more of each crystal, k-points that span 38 Å or more, a Gaussian smearing of 0.1 eV and no search for lower electronic states. Each crystal's potential comes from a bulk run of its own. The plane waves fade out smoothly around 450 eV in r²SCAN, 300 eV in PBEsol and 570 eV in LAK. The conductance per area, G, is averaged over the electrons' energies at 300 K, with the atoms at rest, and is summed over 1,368 inequivalent k-points in r²SCAN, which the program refined. With G₁ and G₂ the perfect crystals' ballistic conductances, the specific resistance is 1/G − (1/G₁ + 1/G₂)/2, a formula that takes the arriving electrons' directions to be randomised. 1 fΩ m² is 10⁻¹⁵ Ω m². Those sizes and methods are of the cell with 4.75 guests per nm². The clean boundary has the same cutoffs, in its own repeat.", "structure_found_by": "The clean boundary is flat, ordered and at 0 K. 4,079 trials on interatomic potentials, ranked by the learned potential PET-MAD, proposed its forms. r²SCAN relaxed the best in a periodic bicrystal, whose boundaries are about 14 Å apart, and this is the lowest that ended soundly, or the simplest that ties with it. It was then set between two perfect crystals at r²SCAN's lattice, which were held at the offset of that bicrystal's grains, and r²SCAN relaxed the 20 Å between them again, in a slab with about 7 Å or more of each. At 1.19 guests per nm², a learned potential proposed the guest's sites, r²SCAN relaxed 7 of them, and the lowest sound one was taken. Each denser cell starts from that site in a smaller repeat, with no new search, so it needn't be the lowest form at its coverage, and whether it would form wasn't calculated. Every cell was relaxed as a bicrystal with guests at one of its two boundaries, whose grains could part and slide, and then between perfect crystals as the clean one was. The guests are an ordered array, and not a random one. The dilute guest had no moment over 0.1 μB, so no cell has spin.", "tests": "On 15 ordered grain boundaries in 11 conductors, 25 Å of each crystal in the slab changed the resistance by at most 0.5%. Relaxing a region about 10 Å thicker around each of those boundaries changed its resistance by at most 2%. As a second code, SIESTA with TBtrans repeated 200 of our smaller ordered boundaries in PBEsol, on the same structures and by the same formula. Of those, 95 had a guest, and 183 were drawn at random. It gave no result on 2 more. Our DFT code's whole resistance differed from SIESTA's by a median 1.3%, and by at most 20%. In seven null tests, in which the guest was the host's own atom in a shaken supercell, the resistance came within 1.5% of the clean boundary's, and our margin for a real change is twice that. Without the refined run, what the guests add in the main method moved by a median 0.2% of the clean boundary's resistance, and by at most 3%, in 51 cells of 19 cases. A null test at copper's coherent twin was then 3.6% off, so without that run the margin is 7% at a boundary that reflects under a tenth.", "lab_check": "We found no usable measurement of what a known amount of an impurity adds to a boundary's resistance. On elemental metals' clean boundaries this method missed its lab check, as in earlier studies, since real polycrystals resisted up to several times as much.", "the_dilute_site": {"about": "In r²SCAN, PBEsol and RPBE, on r²SCAN's structures, scaled to each method's lattice, at a fixed length and at 0 K. A negative energy favours the boundary over the guest's lowest site in the bulk. In 20 tests, twice the area moved such an energy by about 0.04 eV on average (3 to 6% of the mean size), and by 0.2 eV at most. The lab check above isn't of these energies.", "sort": "in place of Mo", "distance_from_the_boundary's_plane_A": 0.13, "segregation_energy_eV": {"r²SCAN": -0.4, "PBEsol": -0.41, "RPBE": -0.39}}, "by_coverage": [{"guests_per_nm2": 1.19, "guests'_spacing_along_their_rows_and_between_those_A": [8.9, 9.4], "doubts": ["Some of these results are doubtful; see the notes after them."], "results": {"r²SCAN": {"specific_resistance_fOhm_m2": 0.871, "conductance_per_fOhm_m2": 0.5935, "perfect_crystal's_ballistic_conductance_per_fOhm_m2": 1.23, "percent_of_channels_reflected": 51.7, "program's_estimate_of_the_k_sum's_error_in_the_conductance_percent": 0.7}, "PBEsol": {"specific_resistance_fOhm_m2": 0.821, "conductance_per_fOhm_m2": 0.6217, "perfect_crystal's_ballistic_conductance_per_fOhm_m2": 1.27, "percent_of_channels_reflected": 51.1, "program's_estimate_of_the_k_sum's_error_in_the_conductance_percent": 0.9}, "LAK": {"specific_resistance_fOhm_m2": 0.931, "conductance_per_fOhm_m2": 0.5632, "perfect_crystal's_ballistic_conductance_per_fOhm_m2": 1.18, "percent_of_channels_reflected": 52.4, "program's_estimate_of_the_k_sum's_error_in_the_conductance_percent": 0.8}}, "clean_boundary's_specific_resistance_fOhm_m2": {"r²SCAN": 0.891, "PBEsol": 0.839, "LAK": 0.959}, "added_resistance_fOhm_m2": {"r²SCAN": -0.02, "PBEsol": -0.018, "LAK": -0.028}, "added_as_percent_of_the_clean": {"r²SCAN": -2, "PBEsol": -2, "LAK": -3}, "agreement": "The change is within our margin of 3% in every method.", "in_r²SCAN": {"guest's_neighbours_within_1.25_times_its_shortest_bonds_A": {"Mo": [2.72, 2.95, 3.01, 3.01, 3.06, 3.08, 3.08, 3.09, 3.09, 3.14, 3.17, 3.32, 3.32, 3.33, 3.33]}, "widening_over_the_clean_boundary_A": 0.01, "grains'_slide_from_the_start_A": 0.03, "largest_change_in_a_distance_under_3.5_A_from_the_start_A": 0.03, "guest's_Bader_charge_e": 0.85}, "notes_on_the_results": {"doubts": ["In r²SCAN and PBEsol and LAK this cell or the clean one lacks the second, refined self-consistent run, so their difference is less sure."]}}, {"guests_per_nm2": 2.37, "guests'_spacing_along_their_rows_and_between_those_A": [5.2, 8.1], "doubts": ["Some of these results are doubtful; see the notes after them."], "results": {"r²SCAN": {"specific_resistance_fOhm_m2": 0.845, "conductance_per_fOhm_m2": 0.6029, "perfect_crystal's_ballistic_conductance_per_fOhm_m2": 1.23, "percent_of_channels_reflected": 50.9, "program's_estimate_of_the_k_sum's_error_in_the_conductance_percent": 0.8}, "PBEsol": {"specific_resistance_fOhm_m2": 0.798, "conductance_per_fOhm_m2": 0.63, "perfect_crystal's_ballistic_conductance_per_fOhm_m2": 1.27, "percent_of_channels_reflected": 50.3, "program's_estimate_of_the_k_sum's_error_in_the_conductance_percent": 0.8}, "LAK": {"specific_resistance_fOhm_m2": 0.904, "conductance_per_fOhm_m2": 0.572, "perfect_crystal's_ballistic_conductance_per_fOhm_m2": 1.18, "percent_of_channels_reflected": 51.7, "program's_estimate_of_the_k_sum's_error_in_the_conductance_percent": 0.7}}, "clean_boundary's_specific_resistance_fOhm_m2": {"r²SCAN": 0.891, "PBEsol": 0.839, "LAK": 0.959}, "added_resistance_fOhm_m2": {"r²SCAN": -0.046, "PBEsol": -0.041, "LAK": -0.055}, "added_as_percent_of_the_clean": {"r²SCAN": -5, "PBEsol": -5, "LAK": -6}, "agreement": "All 3 methods with a value have it lower the resistance, by 5% to 6%.", "in_r²SCAN": {"guest's_neighbours_within_1.25_times_its_shortest_bonds_A": {"Mo": [2.7, 2.95, 3.0, 3.03, 3.04, 3.05, 3.06, 3.09, 3.12, 3.14, 3.19, 3.31, 3.31, 3.33, 3.33]}, "widening_over_the_clean_boundary_A": 0.04, "grains'_slide_from_the_start_A": 0.17, "largest_change_in_a_distance_under_3.5_A_from_the_start_A": 0.41, "guest's_Bader_charge_e": 0.84}, "notes_on_the_results": {"doubts": ["In r²SCAN and PBEsol and LAK this cell or the clean one lacks the second, refined self-consistent run, so their difference is less sure."]}}, {"guests_per_nm2": 4.75, "guests'_spacing_along_their_rows_and_between_those_A": [4.5, 4.7], "doubts": ["Some of these results are doubtful; see the notes after them."], "results": {"r²SCAN": {"specific_resistance_fOhm_m2": 0.844, "conductance_per_fOhm_m2": 0.6033, "perfect_crystal's_ballistic_conductance_per_fOhm_m2": 1.23, "percent_of_channels_reflected": 50.9, "program's_estimate_of_the_k_sum's_error_in_the_conductance_percent": 0.8}, "PBEsol": {"specific_resistance_fOhm_m2": 0.794, "conductance_per_fOhm_m2": 0.6318, "perfect_crystal's_ballistic_conductance_per_fOhm_m2": 1.27, "percent_of_channels_reflected": 50.2, "program's_estimate_of_the_k_sum's_error_in_the_conductance_percent": 0.7}, "LAK": {"specific_resistance_fOhm_m2": 0.899, "conductance_per_fOhm_m2": 0.5736, "perfect_crystal's_ballistic_conductance_per_fOhm_m2": 1.18, "percent_of_channels_reflected": 51.6, "program's_estimate_of_the_k_sum's_error_in_the_conductance_percent": 0.7}}, "clean_boundary's_specific_resistance_fOhm_m2": {"r²SCAN": 0.891, "PBEsol": 0.839, "LAK": 0.959}, "added_resistance_fOhm_m2": {"r²SCAN": -0.047, "PBEsol": -0.045, "LAK": -0.06}, "added_as_percent_of_the_clean": {"r²SCAN": -5, "PBEsol": -5, "LAK": -6}, "agreement": "All 3 methods with a value have it lower the resistance, by 5% to 6%.", "in_r²SCAN": {"guest's_neighbours_within_1.25_times_its_shortest_bonds_A": {"Mo": [2.68, 3.01, 3.02, 3.03, 3.03, 3.06, 3.06, 3.07, 3.07, 3.16, 3.17, 3.32, 3.32, 3.32, 3.32]}, "widening_over_the_clean_boundary_A": 0.05, "grains'_slide_from_the_start_A": 0.12, "largest_change_in_a_distance_under_3.5_A_from_the_start_A": 0.07, "guest's_Bader_charge_e": 0.84}, "notes_on_the_results": {"doubts": ["In r²SCAN and PBEsol and LAK this cell or the clean one lacks the second, refined self-consistent run, so their difference is less sure."]}}], "the_boundary": {"about": "In r²SCAN, for the clean boundary in the periodic bicrystal. A bond joins atoms within 3.8 Å. An atom is disturbed if its neighbours lie, as a root mean square, over a tenth of the shortest bond from their places in either grain.", "lattice_constants_A": [3.151, 3.151, 3.151], "energy_J_m2": 2.092, "excess_volume_A3_per_A2": 0.28, "repeat's_area_A2": 21.1, "the_boundary's_plane_is": "no mirror or glide plane", "disturbed_atoms_per_nm2": 28.5, "net_bonds_missing_per_nm2": 14.2, "shortest_distances_A": {"bicrystal": {"Mo–Mo": 2.55}, "bulk": {"Mo–Mo": 2.73}}}, "structure_at_4.75_guests_per_nm2": {"guest's_place_among_the_atoms_between_counted_from_0": 12, "repeat_in_the_plane_A": [[4.4559, 0.0, 0.0], [-2.2279, 4.7262, 0.0]], "lower_crystal": {"fills_the_heights_below_A": 3.952, "vectors_A": [[-4.4559, 0.0, 0.0], [-2.2279, -4.7262, 0.0], [2.2279, 2.1005, 0.7426]], "atoms_A": [["Mo", -1.117, 3.726, 6.551]]}, "atoms_between_A": [["Mo", 3.339, 2.147, 4.321], ["Mo", 1.111, 4.245, 5.059], ["Mo", 1.111, 1.62, 5.805], ["Mo", -1.117, 3.721, 6.54], ["Mo", 3.339, 1.09, 7.307], ["Mo", 1.111, 3.2, 8.031], ["Mo", 1.111, 0.577, 8.782], ["Mo", -1.117, 2.687, 9.497], ["Mo", 3.339, 0.034, 10.285], ["Mo", 1.111, 2.159, 10.992], ["Mo", -1.117, 4.19, 11.715], ["Mo", 3.339, 1.647, 12.388], ["Ta", 1.111, 3.696, 13.755], ["Mo", 1.111, 1.018, 13.764], ["Mo", 3.339, 1.654, 15.137], ["Mo", -1.116, 4.198, 15.812], ["Mo", 1.111, 2.168, 16.531], ["Mo", 3.339, 0.043, 17.24], ["Mo", -1.116, 2.697, 18.027], ["Mo", 1.111, 0.588, 18.743], ["Mo", 1.111, 3.211, 19.494], ["Mo", 3.339, 1.102, 20.217], ["Mo", -1.117, 3.734, 20.985], ["Mo", 1.111, 1.633, 21.719], ["Mo", 1.111, 4.258, 22.465], ["Mo", 3.339, 2.161, 23.203]], "upper_crystal": {"fills_the_heights_above_A": 23.572, "vectors_A": [[4.4559, 0.0, 0.0], [2.2279, 4.7262, 0.0], [-2.2279, -2.1005, 0.7426]], "atoms_A": [["Mo", 3.339, 1.115, 20.23]]}}, "run_times": ["r²SCAN relaxation between two leads, in our DFT code, 2 runs (44 atoms): 60 to 231 s each on 16 vCPUs (AMD EPYC, Intel Xeon).", "r²SCAN relaxation of a bicrystal and its third vector, in our DFT code (144 atoms): 224 s on 32 vCPUs (AMD EPYC).", "r²SCAN relaxation of a bicrystal and its third vector, in our DFT code (144 atoms): 19 s on one H200.", "r²SCAN relaxation between two leads, in our DFT code (176 atoms): 355 s on 32 vCPUs (AMD EPYC).", "r²SCAN transmission in our DFT code (264 atoms): 10,630 s on 32 vCPUs (Intel Xeon).", "PBEsol transmission in our DFT code (264 atoms): 17,751 s on 32 vCPUs (AMD EPYC 9755).", "LAK transmission in our DFT code, in which at least one calculation stopped for want of memory (264 atoms): 854 s on 32 vCPUs (AMD EPYC).", "LAK transmission in our DFT code (264 atoms): 9,202 s on 32 vCPUs (AMD EPYC).", "r²SCAN transmission in our DFT code, 2 runs (66 atoms): 941 to 2,462 s each on 16 vCPUs (Intel Xeon, Intel Xeon Platinum 8488C).", "PBEsol transmission in our DFT code, 2 runs (66 atoms): 821 to 1,988 s each on 16 vCPUs (Intel Xeon, Intel Xeon 6975P-C).", "LAK transmission in our DFT code, 2 runs (66 atoms): 818 to 5,037 s each on 16 vCPUs (AMD EPYC, Intel Xeon).", "r²SCAN relaxation of a bicrystal and its third vector, in our DFT code, 4 runs (36 to 72 atoms): 40 to 108 s each on 16 vCPUs (AMD EPYC, Intel Xeon).", "r²SCAN relaxation between two leads, in our DFT code (88 atoms): 14 s on one H100.", "r²SCAN transmission in our DFT code (132 atoms): 155 s on one H100.", "PBEsol transmission in our DFT code (132 atoms): 187 s on one H100.", "LAK transmission in our DFT code (132 atoms): 203 s on one H100."]}